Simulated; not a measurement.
{"formula": "CuS", "space_group": "P6_3/mmc", "property": "relaxed structure and ground state", "method": {"name": "revPBE+D3", "program": "dft", "in_general": "The crystal is relaxed with density functional theory in a plane-wave PAW code, using revPBE+D3, with spin. That is revPBE, a GGA functional, with the D3(BJ) correction for dispersion forces. DFT starts from a learned potential's guess (PET-MAD or PET-OMat) where that lies near the starting structure, and from the starting structure too where the guess goes far. A few collinear magnetic orders are tried wherever a moment survives, and the relaxation keeps the starting symmetry unless such an order lowers it. All this is at 0 K, for perfectly ordered crystals, without zero-point energy, spin–orbit coupling or a Hubbard U."}, "values": {"volume_Å3_per_atom": 16.16, "density_g_per_cm3": 4.91, "formation_energy_eV_per_atom": -0.148, "band_gap_eV": 0.0, "magnetic_order": "none"}, "structure": {"cell": {"a": 3.732, "c": 16.081}, "sites": [["Cu", "2c", "1/3", "2/3", 0.25], ["Cu", "4f", "1/3", "2/3", 0.607], ["S", "2d", "1/3", "2/3", 0.75], ["S", "4e", 0, 0, 0.0651]], "relaxed_in": "revPBE+D3", "starting_structure": "a measured one from the Crystallography Open Database", "before_relaxation": {"space_group": "P6_3/mmc", "cell": {"a": 3.796, "c": 16.382}, "sites": [["Cu", "2c", "1/3", "2/3", 0.25], ["Cu", "4f", "1/3", "2/3", 0.6072], ["S", "2d", "1/3", "2/3", 0.75], ["S", "4e", 0, 0, 0.0637]]}}, "measured": ["Measured at an unlisted temperature: a = 3.796 Å and c = 16.382 Å (Ohmasa et al., Mineralogical Journal, 1977; COD 9009723). The relaxed volume is 5.1% smaller. In the measured cell, the relaxed fractional coordinates put every atom within 0.03 Å of its measured place."], "notes_on_the_results": {"notes": ["Relaxed CuS: space group P6_3/mmc, 12 atoms in the primitive cell, 16.16 Å³ per atom, 4.91 g/cm³", "Neighbours: Cu1 has 3 S at 2.15 Å [CuS₃ trigonal plane]. Cu2 has 4 S (3 at 2.26 and 1 at 2.30 Å) [CuS₄ tetrahedron]. S1 has 5 Cu (3 at 2.15 and 2 at 2.30 Å). S2 has 1 S at 2.09 Å and 3 Cu at 2.26 Å. The shortest Cu–Cu distance is 3.15 Å.", "Formation energy: −0.148 eV per atom, from fcc Cu (space group Fm-3m) and orthorhombic S₈ (space group Fddd).", "Magnetism: no moments. No lower state came from starting with parallel spins.", "Band gap (revPBE+D3): none, so it is a metal. Its electrons could fill whole bands, but these overlap the next by at least 1.74 eV. The density of states at the Fermi level, averaged over about 0.1 eV, is 0.28 per eV per atom."]}, "run_times": {"this_calculation": ["revPBE+D3 single point, 5 runs (12 atoms): from 6 s (300 k-points, light settings) to 23 s (300 k-points, spin-polarised, light settings) on 4 vCPUs, summing to 63 s.", "revPBE+D3 relaxation (12 atoms, 300 k-points, 7 steps): 52 s on 4 vCPUs (AMD EPYC).", "revPBE+D3 single point with band energies (12 atoms, 363 k-points, bands at 108 k-points): 13 s on 4 vCPUs (AMD EPYC).", "s-dftd3, D3 dispersion energies at several volumes (12 atoms): 1 s on 4 vCPUs (AMD EPYC).", "Together these used 8.6 vCPU-minutes."]}}